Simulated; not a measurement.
{"formula": "Sc4Rh3Pd", "space_group": "P4/mmm", "property": "relaxed structure and formation energy", "method": {"name": "r²SCAN", "program": "dft", "known_error": "On alloys and other crystals with few anions or none in our tests, it missed measured formation enthalpies by 0.05 eV per atom and volumes by 1.5% on average. Its competing phases and elements may have used any of our builds. Put on one zero, their energies agreed within 0.13 meV per atom in nine of ten, but about one magnetic run in fifty ended in another state."}, "notes": ["A learned potential took the relaxation's first steps, and DFT finished it. No distortion of lower symmetry was looked for, except any that an order of spins or orbitals brings, so the crystal may be unstable against one.", "The hull is built from a list of measured and predicted phases of these elements, in the same method. Most of those were relaxed by a learned potential and then loosely by DFT, which in a few left the potential's cell as it was.", "In our tests the cohesive energies of 22 transition metals missed by 0.4 eV per atom on average, and a compound carries its elements' errors in proportion.", "The states at the Fermi level are averaged over about 0.1 eV.", "A label such as Sc1 counts that element's sites, in the structure's order.", "The formation energy is relative to hcp Sc (ferromagnetic in r²SCAN, unlike the real metal; the moments lower that metal by about 40 meV per Sc atom), fcc Rh and fcc Pd (ferromagnetic in r²SCAN, unlike the real metal; the moments lower that metal by about 10 meV per Pd atom).", "Our list of phases has no other structure of this formula, so none was compared."], "values": {"formation_energy_eV_per_atom": -1.026, "energy_above_hull_meV_per_atom": 6, "cohesive_energy_eV_per_atom": 5.59, "band_gap_eV": 0.0, "states_at_fermi_level_per_eV_per_atom": 0.4, "unenhanced_sommerfeld_coefficient_mJ_per_K2_per_mol_of_atoms": 0.94, "density_g_per_cm3": 7.32, "volume_Å3_per_atom": 16.87, "magnetic_order": "none", "dimensions_of_bonding": 3, "is_polar": false, "nearest_neighbours_Å": {"Sc–Rh": 2.77, "Sc–Pd": 2.84}, "neighbours": {"Sc1": "8 Rh (4 at 2.79 and 4 at 2.80 Å) and 6 Sc (4 at 3.20 and 2 at 3.24 Å)", "Sc2": "4 Rh at 2.77 Å, 4 Pd at 2.84 Å and 6 Sc (4 at 3.20, 1 at 3.24 and 1 at 3.43 Å)", "Rh1": "8 Sc at 2.79 Å and 6 Rh (4 at 3.20 and 2 at 3.26 Å)", "Rh2": "8 Sc (4 at 2.77 and 4 at 2.80 Å), 5 Rh (4 at 3.20 and 1 at 3.26 Å) and 1 Pd at 3.31 Å", "Pd": "8 Sc at 2.84 Å, 4 Pd at 3.20 Å and 2 Rh at 3.31 Å"}, "lowest_mixture_of_other_formulas": [{"formula": "ScRh", "space_group": "Pm-3m", "share_of_atoms": 0.75, "formation_energy_eV_per_atom": -1.075, "structure_is_from": "the Materials Project"}, {"formula": "ScPd", "space_group": "Pm-3m", "share_of_atoms": 0.25, "formation_energy_eV_per_atom": -0.908, "structure_is_from": "the Materials Project"}], "energy_above_that_mixture_meV_per_atom": 6}, "structure": {"cell": {"a": 3.204, "c": 13.147}, "sites": [["Sc", "2g", 0, 0, 0.1232], ["Sc", "2g", 0, 0, 0.3696], ["Rh", "1c", 0.5, 0.5, 0], ["Rh", "2h", 0.5, 0.5, 0.2483], ["Pd", "1d", 0.5, 0.5, 0.5]], "relaxed_in": "r²SCAN", "before_relaxation": {"source": "a guess, made by putting other elements into another crystal's structure, and relaxing or resizing it with learned potentials", "space_group": "P4/mmm", "cell": {"a": 3.218, "c": 13.005}, "sites": [["Sc", "2g", 0, 0, 0.1232], ["Sc", "2g", 0, 0, 0.3696], ["Rh", "1c", 0.5, 0.5, 0], ["Rh", "2h", 0.5, 0.5, 0.2496], ["Pd", "1d", 0.5, 0.5, 0.5]]}}, "notes_on_the_results": {"notes": ["The relaxed crystal is itself among the listed phases, one built by analogy with a form of Sc₄NiRh₃.", "No lower state came from starting with parallel or opposed spins."]}, "run_times": {"relaxation_and_ground_state": ["The learned potential PET-MAD, first guess at the structure, which DFT may not use (8 atoms): 9 s on 4 vCPUs (AMD EPYC).", "r²SCAN single point, 10 runs: from 9 s (8 atoms, 256 k-points, light settings) to 33 s (16 atoms, 128 k-points, spin-polarised, light settings) on 4 vCPUs (AMD EPYC), summing to 3.1 min.", "r²SCAN single point (16 atoms, 128 k-points, spin-polarised, light settings): 15 s on 16 vCPUs (AMD EPYC).", "r²SCAN relaxation (8 atoms, 256 k-points, 10 steps): 29 s on 4 vCPUs (AMD EPYC).", "r²SCAN single point with band energies (8 atoms, 324 k-points, bands at 175 k-points): 18 s on 4 vCPUs (AMD EPYC).", "Together these used 20 vCPU-minutes."]}}